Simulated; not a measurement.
{"material": "amorphous Ge₃₅S₃₅Te₃₀", "nominal_atomic_percent": {"Ge": 35.0, "S": 35.0, "Te": 30.0}, "how_its_cells_were_made": "A learned potential (a NEP) cooled 6 melts of about 100 atoms (starting temperature 1200 K) at 0.7 K/ps, under 0.3 GPa, and another, PET-MAD, annealed them. VASP, in r²SCAN+rVV10 without spin, then relaxed each glass's atoms and volume at 0 K. The melts were cooled under a load, which was chosen to bring six trial glasses near their measured densities. So fast a quench leaves more disorder than a real glass has, and the composition may really crystallise or unmix.", "cell": "Number 6 of 6. One cell's values scatter about the glass's.", "atoms_in_the_cell": {"Ge": 35, "S": 35, "Te": 30}, "structure": {"method": "A learned potential's quench, last relaxed in r²SCAN+rVV10 by our DFT code.", "cubic_cell_side_angstrom": 14.405, "positions_angstrom": {"Ge": [[1.47, 11.81, 4.91], [10.76, 5.06, 2.28], [1.24, 3.32, 2.67], [9.2, 6.47, 0.99], [10.37, 8.45, 0.1], [10.23, 4.44, 9.33], [3.14, 10.3, 8.0], [13.37, 6.09, 9.9], [11.4, 0.3, 11.84], [7.73, 6.37, 11.56], [8.1, 1.03, 6.2], [10.56, 12.1, 14.08], [12.67, 10.79, 13.31], [8.72, 6.94, 5.05], [4.31, 8.05, 12.22], [11.22, 2.78, 5.17], [4.57, 13.02, 5.4], [5.9, 9.23, 5.89], [2.99, 5.46, 0.69], [1.42, 4.65, 11.64], [10.45, 7.7, 8.16], [12.18, 5.07, 6.5], [1.98, 1.01, 7.6], [11.1, 12.39, 8.6], [5.98, 14.28, 3.69], [14.34, 0.75, 4.33], [14.14, 12.6, 10.24], [13.77, 2.7, 12.75], [8.3, 10.87, 14.37], [8.93, 10.51, 6.67], [5.35, 1.62, 7.27], [0.62, 5.82, 2.98], [2.34, 8.48, 5.21], [4.9, 12.16, 0.13], [13.31, 2.7, 1.76]], "S": [[1.15, 2.41, 11.37], [10.21, 1.43, 6.75], [11.63, 3.76, 0.7], [1.35, 6.94, 1.14], [12.33, 1.2, 3.3], [9.85, 5.34, 7.26], [1.58, 1.02, 2.88], [6.75, 7.24, 6.28], [6.81, 2.89, 6.16], [2.22, 3.39, 0.64], [11.71, 2.52, 11.85], [5.05, 8.32, 0.02], [2.02, 12.02, 7.09], [8.2, 0.01, 4.24], [1.31, 5.85, 9.82], [10.24, 12.33, 6.52], [0.72, 9.76, 4.36], [13.96, 13.0, 4.84], [4.24, 9.32, 4.36], [6.32, 8.07, 11.09], [13.42, 13.81, 11.98], [14.05, 4.91, 13.01], [1.78, 6.35, 4.87], [2.32, 8.32, 7.44], [12.5, 8.57, 13.94], [13.21, 13.06, 8.27], [9.01, 9.17, 12.92], [3.01, 12.67, 3.62], [6.77, 14.32, 7.68], [5.35, 10.24, 7.81], [10.15, 8.76, 5.91], [7.36, 10.75, 5.08], [3.71, 0.85, 5.88], [10.46, 14.35, 13.82], [13.95, 1.32, 0.06]], "Te": [[9.67, 14.01, 10.06], [11.92, 12.07, 1.99], [2.23, 13.32, 10.32], [8.31, 2.81, 9.99], [0.39, 2.69, 6.0], [7.03, 0.43, 12.95], [12.53, 6.68, 3.39], [7.49, 5.2, 13.89], [4.46, 1.07, 12.35], [5.44, 2.04, 2.32], [12.62, 3.58, 8.78], [13.88, 10.14, 11.04], [3.19, 14.1, 0.01], [4.88, 5.82, 2.44], [10.02, 9.79, 2.39], [6.56, 12.15, 12.39], [14.35, 11.75, 0.71], [10.37, 6.4, 11.14], [6.61, 4.93, 9.75], [3.69, 2.76, 8.85], [6.68, 12.37, 2.01], [3.97, 3.7, 3.96], [7.72, 7.96, 2.58], [13.15, 7.51, 7.62], [3.06, 10.72, 10.56], [3.86, 5.25, 12.63], [9.19, 3.56, 3.64], [10.84, 10.15, 9.92], [8.14, 10.26, 9.1], [3.4, 10.04, 0.46]]}}, "density": {"method": "The volume that VASP's r²SCAN+rVV10 gave after the learned potential's quench.", "known_error": "It was about 4% under the measured density in 32 chalcogenide glasses and films.", "g_per_cm3": 4.16}, "thermal_conductivity": {"method": "Calculated by the harmonic theory of Allen and Feldman, in r²SCAN+rVV10 without spin, by our plane-wave PAW DFT code. That relaxed the cell's atoms again at its volume, to 0.003 eV/Å, and found its force constants by perturbation theory, at 300 eV and Γ. They were interpolated to 4×4×4 wavevectors, with the long-ranged forces of the Born charges. A mode's diffusivity sums its couplings to the others by the heat flux, and we gave that sum's delta function a Gaussian's standard deviation of 0.46 meV, which is four spacings of the lower half of the modes. The modes have Bose–Einstein statistics, and the structure is frozen at every temperature. Anharmonicity, the long free paths of sound waves, any electrons' heat and a film's interfaces are left out.", "known_error": "It usually reads low, and it failed its check on changes. For about 35 chalcogenide glasses and films at room temperature, it gave a median of about 0.75 of the measured value, and 0.6 to 1.15 for eight in ten. Most bulk selenides read about 0.7, as did Ge₂Sb₂Te₅, the best-measured film, while one laboratory's films and two Te-rich glasses mostly read high. It followed the changes among bulk Ge–Ga–Se glasses, but among like tellurides it did worse than assuming none. Other temperatures are unchecked, and many such glasses soften or crystallise below 600 K.", "at_300_k_w_per_m_k": 0.144, "along_x_y_and_z_at_300_k_w_per_m_k": [0.149, 0.157, 0.127], "by_temperature_w_per_m_k": {"100 K": 0.126, "150 K": 0.136, "200 K": 0.14, "250 K": 0.143, "300 K": 0.144, "400 K": 0.146, "500 K": 0.147, "600 K": 0.147}}, "dielectric_response": {"method": "Perturbation theory in r²SCAN+rVV10 by our DFT code, on one shifted k-point, with the ions' part from the harmonic modes at Γ. One soft mode can dominate that part in a cell.", "known_error": "These weren't checked against measurements, and defect levels in a quenched cell's gap can inflate them. In 99 chalcogenide cells the electronic constant was a median 6% above that of a method in VASP, and the static one 9%. In this cell, the program warned that the k-points may be too few for this response.", "electronic_dielectric_constant": 9.06, "static_dielectric_constant": 13.6, "mean_born_charges_e": {"Ge": 2.29, "S": -1.78, "Te": -0.6}}, "run_times": ["r²SCAN+rVV10 relaxation, perturbation theory with a field and Allen–Feldman sums in our DFT code (100 atoms): 799 s on 16 vCPUs (AMD EPYC)."]}